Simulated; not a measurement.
{"formula": "Mg2AuAs", "space_group": "Amm2", "property": "band gap", "method": {"name": "HSE06, without phonons or spin–orbit coupling, but for the values that name the coupling", "program": "dft", "known_error": "In our tests HSE06 closed several narrow gaps, of up to 0.3 eV, and an optical one of 0.75 eV. A zero can also be false where the real crystal has a lower symmetry."}, "structure": {"cell": {"a": 4.098, "b": 3.804, "c": 9.904}, "sites": [["Mg", "2a", 0, 0, 0], ["Mg", "2b", 0.5, 0, 0.2838], ["Au", "2a", 0, 0, 0.731], ["As", "2b", 0.5, 0, 0.5573]], "relaxed_in": "r²SCAN", "starting_structure": "a calculated one from the Alexandria database"}, "values": {"band_gap_eV": 0.0, "band_gap_with_spin_orbit_eV": 0.0}, "ground_state": {"method": "r²SCAN", "program": "dft", "energy_above_hull_meV_per_atom": 141, "band_gap_eV": 0.0, "band_gap_with_spin_orbit_eV": 0.0, "magnetic_order": "none"}, "notes_on_the_results": {"notes": ["When HSE06 is made self-consistent with spin–orbit coupling, there is still no gap."]}, "run_times": {"this_property": ["HSE06 single point with band energies (4 atoms, 300 k-points, bands at 7 k-points): 43 s on 16 vCPUs (Intel Xeon).", "r²SCAN+SOC single point with band energies (4 atoms, 420 k-points, with a search for the band edges over many further k-points): 16 s on 16 vCPUs (Intel Xeon).", "HSE06+SOC single point with band energies (4 atoms, 300 k-points, bands at 4 k-points): 3.3 min on 16 vCPUs (Intel Xeon).", "Together these used 68 vCPU-minutes."]}}